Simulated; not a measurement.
{"formula": "Hg7InS6Cl5", "space_group": "P-1", "property": "a calculation that gave no result", "of": "a U for most anions' p and metals' d shells, and the gap", "method": {"name": "ACBN0, starting from the crystal as relaxed in r²SCAN+rVV10", "program": "Octopus 16.4", "in_general": "ACBN0 gives most anions' p shells and most metals' filled or filling d shells a U, from their Hartree–Fock energy, self-consistently in PBEsol without spin–orbit coupling. Its orbitals aren't orthogonalised, which can change gaps by 1 eV. A magnet starts from its ground state's order, and its orbitals' states aren't searched. On 67 crystals, four magnetic, our tests missed measured gaps by 0.5 eV on average, and by up to 2.4. Our own scripts read the gaps from them."}, "notes": ["Its times may leave out other runs that it had begun."], "structure": {"cell": {"a": 7.41, "b": 10.382, "c": 13.747, "alpha": 108.74, "beta": 104.99, "gamma": 93.9}, "sites": [["Hg", "1a", 0, 0, 0], ["Hg", "1h", 0.5, 0.5, 0.5], ["Hg", "2i", 0.0277, 0.3893, 0.663], ["Hg", "2i", 0.2147, 0.368, 0.9444], ["Hg", "2i", 0.2887, 0.1239, 0.5617], ["Hg", "2i", 0.3125, 0.7139, 0.9404], ["Hg", "2i", 0.3703, 0.9571, 0.23], ["Hg", "2i", 0.3762, 0.4589, 0.2306], ["In", "2i", 0.1185, 0.8624, 0.6763], ["S", "2i", 0.0432, 0.4995, 0.8512], ["S", "2i", 0.1292, 0.2899, 0.5064], ["S", "2i", 0.1307, 0.8324, 0.0657], ["S", "2i", 0.3609, 0.6249, 0.3924], ["S", "2i", 0.3672, 0.2696, 0.0732], ["S", "2i", 0.396, 0.9311, 0.6015], ["Cl", "2i", 0.0261, 0.9215, 0.3282], ["Cl", "2i", 0.1372, 0.2059, 0.2489], ["Cl", "2i", 0.2611, 0.6454, 0.6687], ["Cl", "2i", 0.3226, 0.9748, 0.8674], ["Cl", "2i", 0.4829, 0.3191, 0.8301]], "relaxed_in": "r²SCAN+rVV10", "starting_structure": "a measured one from the Crystallography Open Database"}, "notes_on_the_results": {"notes": ["The calculation was stopped at our limit on time or memory, which doesn't show that ACBN0 fails here."]}, "run_times": {"this_calculation": ["Octopus, PBEsol ACBN0 self-consistent DFT+U ground state, unfinished (38 atoms, 2×2×2 k-mesh, 44×62×82 real-space grid): 5.8 h on 32 vCPUs (Intel Xeon)."]}}